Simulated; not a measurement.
{"formula": "La2YRhPd2Sn3", "space_group": "Amm2", "property": "plasma frequency and Fermi velocity", "method": {"name": "r²SCAN", "program": "The DFT code and BoltzTraP2 26.3.1", "known_error": "In our tests on 28 metals, its plasma frequencies missed the measured ones by 13% in the median and were mostly too high, most of all in the magnets Fe and FeSn, at 1.7 and 2.6 times the measured."}, "notes": ["BoltzTraP2 interpolated the bands from 175 irreducible k-points. The sums over the Fermi surface are at 300 K, without spin–orbit coupling. The plasma frequency is Drude's, unscreened. All electrons are taken to have one mean free path λ, which isn't calculated. Correlations that make electrons heavier are left out."], "structure": {"cell": {"a": 4.129, "b": 13.231, "c": 7.574}, "sites": [["La", "4d", 0, 0.2061, 0], ["Y", "2a", 0, 0, 0.3871], ["Rh", "2a", 0, 0, 0.7865], ["Pd", "4e", 0.5, 0.1623, 0.2936], ["Sn", "2b", 0.5, 0, 0.0425], ["Sn", "4e", 0.5, 0.1212, 0.666]], "relaxed_in": "r²SCAN", "starting_structure": "a calculated one from the Open Quantum Materials Database"}, "values": {"plasma_frequency_eV": 2.78, "rms_fermi_velocity_1e5_m_per_s": 4.38, "resistivity_times_mean_free_path_1e-16_ohm_m2": 28.9, "lowest_plasma_frequency_eV": 2.38, "highest_plasma_frequency_eV": 3.33, "resistivity_times_mean_free_path_along_best_axis_1e-16_ohm_m2": 19.8, "resistivity_times_mean_free_path_along_worst_axis_1e-16_ohm_m2": 39.7}, "ground_state": {"method": "r²SCAN", "program": "dft", "energy_above_hull_meV_per_atom": 12, "magnetic_order": "none"}, "notes_on_the_results": {"notes": ["The plasma frequency is 3.33 eV along a, 2.52 along c and 2.38 along b, with a root mean square of 2.78. On their own k-mesh, these sums have 0.35 states per eV and atom at the Fermi level.", "The resistivity times λ is 19.8 × 10⁻¹⁶ Ω m² along a, 35.6 along c and 39.7 along b, with a harmonic mean of 28.9."]}, "run_times": {"this_property": ["r²SCAN single point with band energies (9 atoms, 224 k-points, bands at 70 k-points): 50 s on 4 vCPUs (AMD EPYC).", "r²SCAN single point with band energies, 2 runs (9 atoms, 224 k-points): 18 s (bands at 175 k-points) and 39 s (bands at 320 k-points) on 16 vCPUs (AMD EPYC).", "BoltzTraP2, band interpolation and Boltzmann transport, 2 runs (9 atoms, 6 bands): 3 s (70 irreducible k-points) and 3 s (175 irreducible k-points) on 4 vCPUs (AMD EPYC).", "Together these used 19 vCPU-minutes."]}}